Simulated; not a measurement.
{"formula": "La2Bi4O9", "space_group": "C2", "property": "point defect", "of": {"defect": "Bi vacancy", "site": ["Bi", "4c", 0.0857, 0.997, 0.347]}, "method": {"name": "r²SCAN supercell at one k-point, searched from several starting structures in PBEsol, corrected for its size, and set against HSE06's band edges", "program": "VASP 6.6.1, with our DFT code for the band edges and the permittivity, and pydefect 0.10.1 for the correction", "known_error": "This sort of defect wasn't checked systematically, but donors' levels deeper than 0.1 eV were 0.4 eV from measured ones on average, and anion vacancies' 0.6 eV; formation energies were 0.5 eV off for Schottky and Frenkel pairs, nearly all in halides, and a like calculation of neutral oxygen vacancies was 0.8 eV off."}, "notes": ["The band edges are HSE06's, by our DFT code, 2.6 eV apart. Aligned by the mean electrostatic potential, HSE06's valence-band top lies 0.43 eV below r²SCAN's, and its conduction-band bottom 0.16 eV above r²SCAN's, whose gap is 1.97 eV with the supercell's settings. These values leave out spin–orbit coupling, which narrows the ground state's gap by 0.07 eV. Unless it is said below, a deep level stays put while those edges move, so its depth changes by that edge's shift.", "Only the nearest neighbours are listed, so longer bonds may be left out.", "The remaining notes are on the crystal's structure and ground state.", "The gap in r²SCAN is typically 20 to 30% too narrow, by our tests."], "caution": "Some of these results are doubtful; see the notes after them.", "structure": {"cell": {"a": 18.259, "b": 4.041, "c": 6.92, "beta": 97.52}, "sites": [["La", "4c", 0.2437, 0, 0.751], ["Bi", "4c", 0.0774, 0.5328, 0.8745], ["Bi", "4c", 0.0857, 0.997, 0.347], ["O", "2a", 0, 0.9271, 0], ["O", "4c", 0.1024, 0.9452, 0.6813], ["O", "4c", 0.1066, 0.5106, 0.2102], ["O", "4c", 0.1959, 0.4992, 0.9106], ["O", "4c", 0.2016, 0.0071, 0.3874]], "relaxed_in": "r²SCAN", "starting_structure": "a calculated one from the Alexandria database"}, "values": {"stable_charges": null, "transition_levels": null, "formation_energy_with_fermi_level_at_valence_band_top_eV": null, "formation_energy_with_fermi_level_in_mid_gap_eV": null}, "ground_state": {"method": "r²SCAN", "program": "our DFT code", "energy_above_hull_meV_per_atom": 58, "magnetic_order": "none"}, "notes_on_the_results": {"notes": ["Charges from +1 to −3 were calculated, in a supercell of 60 atoms whose images lie 10.6 Å apart. There, at one mean-value k-point, away from Γ, VASP relaxed 29 defect structures with PBEsol, and then, with r²SCAN, the best at each charge that the defect held. A relaxation stops, often at its first step in the second functional, once it is predicted to gain under 4 meV more in the first or 8 meV in the second, and that gain is counted. One that runs out of steps may have up to 50 meV left. The size correction (after Kumagai and Oba) uses a static permittivity of 18 to 64 by axis. Of two sites it is on the one that is lowest at a charge of −3, by 0.11 eV in PBEsol. Its other charges were started only there, and on another site its levels may differ.", "The defect's levels aren't settled, since at a charge of −1 and −3 the whole cell rearranged. Started from the same rearrangement, the perfect supercell falls by 1.05 eV in PBEsol, so at the search's rough settings the crystal itself isn't stable.", "The study goes on without counting those runs of the defect, so none of the numbers below is settled. That leaves no calculated state at a charge of −3, though one there may be stable. It may lie far lower, so any formation energy below may be far too high, and any charge beyond those that were calculated is a guess. Started from the distortion around one of the defect's states, the perfect supercell falls by 1.06 eV in PBEsol, and each state's energy may hold a gain of that kind. As the Fermi level rises through the gap, the defect's charge goes from +1 to 0, then −1. (+1/0) lies 0.23 eV above the valence-band top and 2.33 eV below the conduction-band bottom. (0/−1) lies 0.95 eV above the valence-band top and 1.62 eV below the conduction-band bottom.", "At a charge of −1, one O atom nearby moves 1.3 Å, and then has 1 O at 1.48 Å, while 3 other O atoms move 0.7 to 1.0 Å. At a charge of 0, with one unpaired electron and 95% of the atoms' spin on two O, one O atom nearby moves 1.3 Å towards the site, and then has 1 O at 1.34 Å, while 3 other O atoms move 0.7 to 0.9 Å. At a charge of +1, one O atom nearby moves 2.0 Å, into the empty site, and then has 2 O at 1.44 to 1.47 Å, while one other O atom moves 1.1 Å towards the site.", "Formation energy, not settled: 1.24 eV with the Fermi level in mid-gap (1.34 eV at the valence-band top and −0.04 eV at the conduction-band bottom), under the conditions of growth that favour the defect most, with a chemical potential, counted from the element at 0 K, of −1.56 eV for Bi, in equilibrium with O₂ gas at 1000 K and 1 bar and solid Bi₂O₃ from the Materials Project. Under the conditions that favour it least, it costs 1.56 eV more. Where the energy is below zero, the defect would form until it had moved the Fermi level. These energies put the crystal 58 meV per atom above its competing phases of other formulas, so it is taken as level with them, which narrows the chemical potentials' range or fixes them.", "At a charge of 0 the defect can capture an electron from the conduction-band bottom, which frees 1.62 eV. Its luminescence isn't settled, since its levels aren't, so these numbers are only for information. The atoms then move, by 3.5 amu^½ Å in mass-weighted distance, and give 1.20 eV to phonons, so the emission peaks at 0.42 eV. Of that relaxation, 0.30 eV is the correction for the cell's size, mostly for the ions' polarisation beyond it. The motion and its forces are only those within the cell. By the forces that set off that motion, the phonons' mean energy is 76 meV, and so the Huang–Rhys factor is 16. That makes the band 0.71 eV wide at half its height in the cold, and 0.75 eV at 300 K. The two states' parabolas cross 0.04 eV up, which is the classical barrier to capture without light. Any error in HSE06's gap passes into these energies.", "At a charge of +1 and −1 at least one starting structure didn't settle, or rearranged the whole cell, and is left out. At a charge of −1 or above, the vacancy's holes can bond the anions around it in many ways. So further starting structures brought those anions together, or moved one towards the empty site. The most promising new structures, if any, were also relaxed in r²SCAN, and count where it finds them clearly lower. A still lower one isn't ruled out.", "These further numbers aren't settled. States at a charge of −1 and −3 aren't counted, since the whole cell rearranged. If they are counted, then by r²SCAN's own states, at +1, 0, −1 and −3, (0/−1) lies 0.23 eV above the valence-band top, and (−1/−3) lies 1.00 eV above the valence-band top. A rearranged cell's energy may include the 1.05 eV that the perfect supercell gains too. The formation energy in mid-gap is then −0.04 eV, under the conditions of growth that favour the defect most."]}, "run_times": {"this_property": ["Our DFT code, r²SCAN single point (15 atoms, 36 k-points): 8 s on 4 vCPUs (AMD EPYC 9R45).", "Our DFT code, HSE06 single point with band energies (15 atoms, 48 k-points, bands at 1 k-point): 2.7 min on 16 vCPUs (Intel Xeon).", "Our DFT code, r²SCAN single point with band energies (15 atoms, 100 k-points, bands at 4 k-points): 30 s on 4 vCPUs (Intel Xeon 6975P-C).", "Our DFT code, r²SCAN DFPT Γ-point phonons, permittivity and Born charges with their ground state (15 atoms, 80 k-points, further k-points of its own for the field's response): 3.6 min on 4 vCPUs (AMD EPYC 9R45).", "pydefect, finite-size charge corrections, 34 runs: 2 to 3 s each on 4 vCPUs (AMD EPYC), summing to 81 s.", "Its runs, timed or not, include those on the perfect crystal, and any on an element, but not those behind its hull of competing phases."]}}